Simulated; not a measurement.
{"formula": "C18H15Cl3O2", "space_group": "P-1", "property": "spin–orbit splittings at the band edges", "method": {"name": "r²SCAN with spin–orbit coupling", "program": "dft", "known_error": "In our tests on 11 semiconductors with no atom heavier than tellurium, r²SCAN's split-off energies were typically 5% under the measured ones (in Carrier and Wei, arXiv:cond-mat/0403409), while its gaps are usually too narrow, and its spin splittings have had only one test against measurement (Sakano et al., arXiv:1205.3005)."}, "notes": ["The bands, and so the gap, were made self-consistent with spin–orbit coupling, with no atom moved.", "The crystal has an inversion, which with time reversal keeps every level twofold, so no band's spins are split.", "Coordinates of k are in the reciprocal axes of the conventional cell.", "The remaining notes are on the crystal's structure and ground state.", "In a crystal of molecules, the gap in r²SCAN+rVV10 was typically 35 to 45% narrower than by G₀W₀ in our tests."], "caution": "The crystal's structure or ground state is in some doubt; see the notes after the results.", "structure": {"cell": {"a": 8.997, "b": 11.237, "c": 10.511, "alpha": 116.5, "beta": 113.02, "gamma": 97.51}, "sites": [["C", "2i", 0.0323, 0.3731, 0.3216], ["C", "2i", 0.0507, 0.2911, 0.3903], ["C", "2i", 0.0861, 0.3513, 0.2083], ["C", "2i", 0.1198, 0.1866, 0.3444], ["C", "2i", 0.1559, 0.2475, 0.1618], ["C", "2i", 0.1719, 0.1629, 0.2283], ["C", "2i", 0.2402, 0.3245, 0.8159], ["C", "2i", 0.2393, 0.0504, 0.1749], ["C", "2i", 0.2767, 0.0066, 0.051], ["C", "2i", 0.295, 0.8862, 0.4555], ["C", "2i", 0.3184, 0.8764, 0.2244], ["C", "2i", 0.3338, 0.8914, 0.0096], ["C", "2i", 0.3104, 0.8351, 0.5562], ["C", "2i", 0.3369, 0.8243, 0.3317], ["C", "2i", 0.3533, 0.8257, 0.0988], ["C", "2i", 0.3677, 0.722, 0.5353], ["C", "2i", 0.3968, 0.7117, 0.3128], ["C", "2i", 0.4121, 0.6614, 0.4141], ["H", "2i", 0.0088, 0.3077, 0.4786], ["H", "2i", 0.0259, 0.5476, 0.6458], ["H", "2i", 0.0748, 0.416, 0.1562], ["H", "2i", 0.1327, 0.1225, 0.3974], ["H", "2i", 0.2006, 0.2351, 0.0764], ["H", "2i", 0.2603, 0.0574, 0.9828], ["H", "2i", 0.2467, 0.3427, 0.7249], ["H", "2i", 0.2502, 0.9739, 0.4727], ["H", "2i", 0.279, 0.884, 0.6525], ["H", "2i", 0.3655, 0.3702, 0.9273], ["H", "2i", 0.395, 0.7359, 0.0663], ["H", "2i", 0.3967, 0.759, 0.864], ["H", "2i", 0.379, 0.6807, 0.613], ["H", "2i", 0.4301, 0.6612, 0.2182], ["H", "2i", 0.4581, 0.574, 0.3969], ["O", "2i", 0.2608, 0.9855, 0.2586], ["O", "2i", 0.3665, 0.8494, 0.8894], ["Cl", "2i", 0.1024, 0.4056, 0.8752], ["Cl", "2i", 0.1608, 0.1358, 0.7285], ["Cl", "2i", 0.4424, 0.5934, 0.812]], "relaxed_in": "r²SCAN+rVV10", "starting_structure": "a measured one from the Crystallography Open Database"}, "values": {"r²SCAN_gap_without_the_coupling_eV": 2.58, "r²SCAN_gap_with_the_coupling_eV": 2.58, "valence_top_at": "near k = (0.08, −0.46, 0.17)", "conduction_bottom_at": "zone-boundary point k = (0, 0.5, −0.5)", "valence_spin_splitting_meV": 0, "valence_spin_splitting_coefficient_α_eV_Å": 0, "conduction_spin_splitting_meV": 0, "conduction_spin_splitting_coefficient_α_eV_Å": 0}, "ground_state": {"method": "r²SCAN+rVV10", "program": "dft", "energy_above_hull_meV_per_atom": 191, "magnetic_order": "none"}, "notes_on_the_results": {"notes": ["Without the coupling, neither edge is a threefold level that lies clear of the other bands, so no split-off energy is given.", "The remaining notes are on the crystal's structure and ground state.", "Its volume ends 9% smaller and its cell's a ends 10% shorter than in the measured structure from which it began. The calculation leaves out thermal and zero-point expansion."]}, "run_times": {"this_property": ["r²SCAN single point, 2 runs (76 atoms): 11 s (12 k-points) and 77 s (64 k-points) on 16 vCPUs (Intel Xeon).", "r²SCAN single point with band energies, 3 runs (76 atoms, 12 k-points): from 14 s (bands at 15 k-points) to 88 s (bands at 82 k-points) on 16 vCPUs (Intel Xeon), summing to 2.8 min.", "r²SCAN+SOC single point with band energies (76 atoms, 12 k-points, with a search for the band edges over many further k-points): 49 s on 16 vCPUs (Intel Xeon).", "Together these used 82 vCPU-minutes."]}}